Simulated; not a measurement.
{"property": "migration barrier of a dopant or an impurity", "host": "SiC", "host_structure": "3C", "guest": "Ge", "defect": "interstitial Ge", "charge": 4, "unpaired_electrons": 0, "choice_of_charge": "A rough first look in r²SCAN tried the charges +4, +2 and 0. This one was taken as the lowest of those over part of the gap. It needn't be the stable one at a given Fermi level.", "definition": "The highest point of the lowest path that was found on which the guest can travel without end in at least one direction, counted from the defect's lowest form (a form is a relaxed local minimum), at a fixed charge and spin. As for diffusion in equilibrium, the path needn't pass through that form, though a guest that starts there has to get out of it first. The guest may take a host atom's site while that atom stays beside it (within 3.3 Å for the lowest form, unless the path has a lower one, and about 4.7 Å on the way, or 0.3 Å more in the larger cell). It leaves out the energy to form the defect, and any trapping at others.", "method": "Plane-wave PAW DFT in our DFT code, on the host's r²SCAN lattice, with the supercell fixed and all atoms free. Forms were relaxed from many starts and joined by climbing-image elastic bands, in r²SCAN at 420 eV, in 128 sites with one mean-value k-point. The search then went on from its low forms and hops in 250 sites with one mean-value k-point. In all it took 99 relaxations and 71 bands in r²SCAN. r²SCAN's barrier is from single points on the deciding structures, at 520 eV with 2×2×2 k-points. HSE06's adds to each of those the change from r²SCAN to HSE06 in the 128-site cell, where both relaxed the forms and the bands. HSE06 had no search of its own. The barrier has no spin polarisation. Single points at 420 eV, with the searches' k-points, then tested the lowest form and the highest saddle against r²SCAN's triplet and, if that lay under 2.5 eV above, against a start with opposite spins. Warnings about magnetism can come from those. A charged cell has a uniform background, and no correction, which would nearly cancel in a barrier. There is no zero-point, thermal, spin–orbit or added dispersion term.", "known_errors": "Against measured barriers of interstitials, r²SCAN missed 13 in covalent semiconductors, mostly silicon, by 0.11 eV on average (at worst 0.75 too low); 5 of H, Li and He in TiO₂, SnO₂ and In₂O₃ by 0.42 eV on average (at worst 1.15 too low); and 10 loosely measured ones, most in nitrides, by 0.43 eV on average (at worst 1.15 too low). HSE06 did about as well. None was of a halogen or in HfO₂, ZrO₂ or Al₂O₃, and a measured barrier can include trapping or be along a harder direction. The search can miss a lower form or path. A second one, with other random starts and twice the effort, moved 3 of 97 barriers by over 0.1 eV. VASP, on the same structures, came within 0.02 eV of 18 r²SCAN barriers of closed-shell defects in hosts with a gap, on average, and 0.11 at worst.", "migration_barrier_eV": {"r2SCAN": 4.03, "HSE06": 4.08}, "r2SCAN_barrier_is_for_travel": "in all three dimensions", "directions": {"about": "These are r²SCAN's as relaxed, and those by extent count from form A. Directions and planes are in the conventional cell, and stand for their equivalents, which together may span more dimensions than one path does. All but the lowest had a lighter search, and so are upper bounds.", "r2SCAN_barriers_by_extent_of_travel_eV": {"in all three dimensions": 4.03}}, "path": {"about": "Structures and energies here are r²SCAN's as relaxed, before the final single points, and energies count from form A. A letter stands for all of a form's copies by symmetry, and a hop may be taken either way. Up to five of the lowest forms are listed, with those on the path. Other atoms than those named may lie well off their sites.", "forms": {"A": {"r2SCAN_energy_eV": 0.0, "is": "Ge on a site of Si, with a displaced Si atom 2.4 Å from it. Nearest to the guest are 2 C at 1.88 Å and 2 C at 2.09 Å."}, "B": {"r2SCAN_energy_eV": 1.94, "is": "Ge between the sites. Nearest to the guest are 4 C at 1.89 Å."}, "C": {"r2SCAN_energy_eV": 3.26, "is": "Ge on a site of Si, with a displaced Si atom 2.2 Å from it. Nearest to the guest are 1 C at 1.83 Å, 3 C at 2.04 to 2.05 Å and 1 Si at 2.22 Å."}, "D": {"r2SCAN_energy_eV": 4.25, "is": "Ge between the sites. Nearest to the guest are 6 C at 2.14 to 2.16 Å and 4 Si at 2.19 Å."}}, "hops": [{"hop": 1, "between": ["B", "A"], "largest_moves": "Si by 1.9 Å and Ge by 1.9 Å", "r2SCAN_energies_along_it_eV": [1.94, 2.4, 3.36, 4.03, 2.91, 0.75, 0.0], "is_the_highest": true}, {"hop": 2, "between": ["A", "C"], "largest_moves": "Si by 1.9 Å", "r2SCAN_energies_along_it_eV": [0.0, 0.87, 2.81, 3.46, 3.36, 3.26]}], "a_sequence_of_hops_that_repeats": [1, 1, 2, 2], "at_the_highest_saddle": "Nearest to the guest are 2 C at 1.81 to 1.82 Å."}, "r2SCAN_as_relaxed_by_sites_in_the_supercell_eV": {"128": 4.06, "250": 4.03, "128, for the larger cell's form and saddle": 4.06}, "structures": {"about": "The cells are the host's r²SCAN ones. The atoms are those within 4.5 Å of the guest, in Å from it, as r²SCAN relaxed them. The saddle needn't lie beside the lowest form.", "space_group": "F-43m (216)", "conventional_cell_ang": [[4.356, 0.0, 0.0], [0.0, 4.356, 0.0], [0.0, 0.0, 4.356]], "supercell_ang": [[0.0, 10.891, 10.891], [10.891, 0.0, 10.891], [10.891, 10.891, 0.0]], "lowest_form": ["Ge 0.00 0.00 0.00", "C 1.16 -1.16 -0.92", "C -1.16 1.16 -0.92", "C 1.09 1.08 1.42", "C -1.08 -1.09 1.42", "Si 0.00 0.00 2.43", "Si 0.00 2.21 -1.98", "Si -2.21 0.00 -1.98", "Si 2.21 0.00 -1.98", "Si 0.00 -2.21 -1.98", "Si -2.21 2.21 0.23", "Si 2.21 -2.21 0.23", "Si 2.22 2.22 0.21", "Si -2.22 -2.22 0.22", "C 1.09 1.09 -3.02", "C -1.09 -1.09 -3.02", "Si 0.00 2.39 2.43", "Si 2.39 0.00 2.44", "Si -2.40 -0.01 2.44", "Si 0.00 -2.40 2.44", "C 1.08 3.26 -0.83", "C 3.26 1.08 -0.83", "C -3.26 -1.08 -0.83", "C -1.08 -3.26 -0.83", "C -1.11 3.30 1.32", "C -3.30 1.11 1.32", "C 3.30 -1.11 1.32", "C 1.11 -3.30 1.32", "C -1.05 1.05 3.48", "C 1.06 -1.06 3.48", "Si 0.00 0.00 -4.12", "Si 0.00 4.39 0.23", "Si -4.39 -0.01 0.23", "Si 4.39 0.00 0.23", "Si 0.00 -4.39 0.23"], "highest_saddle": ["Ge 0.00 0.00 0.00", "C -1.27 -1.28 -0.17", "C 1.28 1.27 -0.24", "C -1.02 1.05 1.74", "C 1.07 -1.04 1.74", "Si -2.36 -0.03 0.82", "Si -0.02 -2.36 0.82", "Si 0.05 2.38 0.80", "Si 2.39 0.03 0.80", "Si 0.24 0.23 -2.57", "Si 0.02 0.01 2.96", "C -1.18 1.22 -2.61", "C 1.23 -1.19 -2.60", "Si -2.21 2.23 -1.38", "Si 2.24 -2.22 -1.38", "Si -2.21 -2.23 -1.47", "C -3.28 1.09 -0.33", "C 1.10 -3.29 -0.33", "C -1.07 3.30 -0.34", "C 3.32 -1.08 -0.34", "Si 2.27 2.26 -1.49", "C -3.32 -1.12 1.90", "C -1.11 -3.33 1.90", "C 1.14 3.33 1.88", "C 3.34 1.13 1.88", "C -3.26 -1.08 -2.52", "Si -2.18 2.21 2.92", "C -1.07 -3.27 -2.52", "Si 2.22 -2.19 2.92", "Si -2.18 -2.19 2.96", "C -1.07 -1.08 4.00", "Si -2.25 0.00 -3.66", "Si 0.01 -2.26 -3.65", "C 1.11 1.10 4.01", "Si 2.22 2.20 2.96", "C 1.11 3.32 -2.53", "C 3.33 1.10 -2.53", "Si -0.01 2.37 -3.66", "Si 2.38 -0.02 -3.66"]}, "warnings_in_any_run_including_those_set_aside": {"cutoff_below_recommended": "The cutoff of 420 eV is below the recommended 500 eV.", "neb_end_point": "The last end point has a residual force of 0.0619 eV/Å, so the barrier from this end point is underestimated.", "lost_moment": "An atom or the cell lost its initial magnetic moment."}, "run_times": ["a first look at one charge, with several r²SCAN relaxations side by side, in our DFT code (129 atoms): 109 s on 16 vCPUs (AMD EPYC).", "a stretch of the search, which is many r²SCAN relaxations and elastic bands, in our DFT code, 2 runs (129 to 251 atoms): 2,920 to 6,278 s each on 16 vCPUs (AMD EPYC).", "r²SCAN single point, in our DFT code, 2 runs (129 atoms): 21 s each on 16 vCPUs (AMD EPYC).", "r²SCAN single point, at the higher cutoff and on the finer mesh, in our DFT code, 3 runs (251 atoms): 85 to 117 s each on 16 vCPUs (AMD EPYC).", "relaxations in r²SCAN and then in HSE06, in our DFT code (129 atoms): 74 s on 16 vCPUs (AMD EPYC).", "elastic bands in r²SCAN and then in HSE06, with their ends' relaxations, in our DFT code, 2 runs (129 atoms): 278 to 402 s each on 16 vCPUs (AMD EPYC).", "HSE06 single point, in our DFT code (129 atoms): 56 s on 16 vCPUs (AMD EPYC).", "r²SCAN single points that test a closed shell against spin-polarised states, in our DFT code (251 atoms): 215 s on 16 vCPUs (AMD EPYC).", "r²SCAN and HSE06 single points that test a closed shell against spin-polarised states, in our DFT code, 2 runs (129 atoms): 282 to 326 s each on 16 vCPUs (AMD EPYC)."]}